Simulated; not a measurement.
{"formula": "Ba4U3S10", "space_group": "I4/mmm", "property": "magnetic ground state among collinear orders", "method": {"name": "r²SCAN+rVV10", "program": "dft", "known_error": "On compounds of Ce, Yb and the actinides in our tests, it told rightly whether a magnet has a net moment or is an antiferromagnet in 29 of 41, and gave moments to 30 of 43 that have no magnetic order. Its competing phases and elements may have used any of our builds. Put on one zero, their energies agreed within 0.13 meV per atom in nine of ten, but about one magnetic run in fifty ended in another state."}, "notes": ["The moments are spins alone, and a site's is that within a sphere whose radius is about 0.4 of its atom's shortest bond.", "A label such as U1 counts that element's sites, in the structure's order.", "The values with spin–orbit coupling rest on a further run, with no atom moved and the spins started along c. All the others leave it out. A small change in an actinide's spin doesn't show that the coupling matters little.", "A partly filled 5f shell has several states in r²SCAN, and a calculation can end in one that is up to 0.1 eV per atom above the lowest, with another gap and another ranking of the magnetic orders.", "The moments on uranium are the spins alone, without the orbital moment, which opposes the spin and is usually as large or larger. The real moments on uranium, and their order, may be quite different, or they may vanish.", "r²SCAN puts the filled 5f levels of uranium too high and the empty ones too low, which can close a gap.", "r²SCAN+rVV10 can give a metal moments that are too large, or that the real one lacks, and can choose the wrong order."], "caution": "Some of these results are doubtful; see the notes after them.", "structure": {"cell": {"a": 5.251, "c": 36.525}, "sites": [["Ba", "4e", 0, 0, 0.2998], ["Ba", "4e", 0, 0, 0.4308], ["U", "2a", 0, 0, 0], ["U", "4e", 0, 0, 0.1446], ["S", "4c", 0, 0.5, 0], ["S", "4e", 0, 0, 0.0718], ["S", "4e", 0, 0, 0.2164], ["S", "8g", 0, 0.5, 0.1411]], "relaxed_in": "r²SCAN+rVV10", "starting_structure": "a calculated one from the Alexandria database"}, "values": {"magnetic_order": "antiferromagnetic", "kind_of_order_is_decided_in_this_method": false, "net_moment_μB_per_formula_unit": 0.0, "site_moments_μB": {"U1": [1.86, -1.86], "U2": [1.83, -1.83], "S1": [0.04, -0.04], "S2": [0.06, -0.06], "S3": [0.04, -0.04], "S4": [0.04, -0.04]}, "with_spin_orbit": {"sizes_of_spin_moments_μB": {"U": 1.68}}, "without_it_on_the_same_k_points": {"sizes_of_spin_moments_μB": {"U": 1.84}}, "list_of_orders": [{"order": "parallel spins", "energy_meV_per_magnetic_atom": 0}, {"order": "the ground state's order (spins opposed in none of the U1–U1 pairs at 5.25 Å, none of the U2–U2 pairs at 5.25 Å, none of the U1–U2 pairs at 5.28 Å and all of the U2–U2 pairs at 8.54 Å)", "energy_meV_per_magnetic_atom": 0.1}, {"order": "spins opposed in none of the U1–U1 pairs at 5.25 Å, none of the U2–U2 pairs at 5.25 Å, all of the U1–U2 pairs at 5.28 Å and none of the U2–U2 pairs at 8.54 Å", "energy_meV_per_magnetic_atom": 2.8}, {"order": "spins opposed in all of the U1–U1 pairs at 5.25 Å, all of the U2–U2 pairs at 5.25 Å, all of the U1–U2 pairs at 5.28 Å and half of the U2–U2 pairs at 8.54 Å", "energy_meV_per_magnetic_atom": 3.4}]}, "ground_state": {"method": "r²SCAN+rVV10", "program": "dft", "energy_above_hull_meV_per_atom": 96}, "notes_on_the_results": {"notes": ["By their coarse meshes of k-points, the list's energies can be several meV off.", "The magnetic order is undecided, since the lowest states are too close to rank with confidence. One of them has a net moment of 2.0 μB per formula unit, and the values are for another. Spins are parallel out to 7.45 Å, and opposed in all of the U2–U2 pairs at 8.55 Å and in none of the U1–U2 pairs at 9.11 Å. The spins form (001) layers 5.3 to 7.7 Å apart, three up and three down. The pairs that S bridges at over 140° are U–S–U at 5.25 Å (174 to 180°) and 5.28 Å (180°), all parallel.", "This is the lowest state found from 18 collinear starts. The list's distances and energies, per U, are from rougher runs with fewer k-points, on one structure close to the final one. With the two compared states relaxed and with the full k-points, this state lies 5.0 meV per U below parallel spins. The list leaves out further states, from +3.6 up.", "The starting structure's symmetry leaves electrons in a partly filled degenerate level, so strains that split it were tried too, and led to this state. Parallel spins weren't found with the same distortion, so the small difference between the two may hold more than a coupling of the spins.", "Spin–orbit coupling, which the search of orders leaves out, splits an f shell's levels by itself, so the real crystal may gain nothing by distorting.", "Spin–orbit coupling takes the ground state's density of states at the Fermi level from 0.38 to 0.18 per eV per atom."]}}